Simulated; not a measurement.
{"material": "amorphous Si₃₈N₂₉H₂₀C₁₃ at 2.526 g/cm³", "family": "covalent amorphous films", "design": {"base": "Si", "second": "C", "second_percent": 13, "third": "N", "third_percent": 29, "fourth": "H", "fourth_percent": 20, "packing": 95}, "nominal_atomic_percent": {"C": 13.0, "H": 20.0, "N": 29.0, "Si": 38.0}, "method": "One cell of this glass, which learned potentials quenched from the melt and DFT then relaxed. One cell's values scatter about the glass's. Springs hindered gas molecules from forming while it was hot, and where there is Si they also hinder any O from bonding to C or H. The density is an input. So fast a quench leaves far more dangling bonds than a real film has, and the composition may really crystallise or unmix. VASP then calculated the cells in r²SCAN+rVV10 at one k-point, without spin. A cell counts as relaxed if no force is over 0.15 eV/Å. A learned potential proposes how the ions follow a strain or a field, and directions in which it slides are pinned. That can leave one cell's modulus a fifth too high. The moduli are Voigt's averages, an upper bound. Neighbours are counted within 0.4 Å of the sum of their covalent radii but not across four-membered rings, and their means are over the atoms other than hydrogen. The mean bond length averages each kind of bond's median, and leaves out bonds to hydrogen. The formation energy is from the elements' crystals and molecules, whose runs had their own cutoff and k-meshes, with no correction. The electrons' responses are plain r²SCAN's. The spectrum is of independent electrons on a finer mesh, with the empty bands raised by HSE06's shift. The index is at 633 nm, from ε∞ in a finite field, with that spectrum's dispersion. A defect's absorption can pull a cell's index below √ε∞.", "check_against_measurements": {"summary": "Against measurements on deposited films, at their measured densities, this method's mean error, and its root-mean-square error in a change, were: Young's modulus 15% high and 31% (9 cases, and 4 with no value); index 31% high and 76% (10 cases, and 7 with no value); dielectric constant κ 4% low and 23% (13 cases, and 1 with no value). Over amorphous materials of all sorts, they were 1% high and 2% for 50 bond lengths, and 1% high and 13% for 53 coordination numbers. The index did no better than predicting no change. No formation energy or thermal conductivity was compared.", "properties": {"Young's modulus": {"bar": "missed, with an error in a change of 31%, against a bar of 22% and 143% for predicting no change", "least_change_taken_as_resolved": "37%"}, "dielectric constant κ": {"bar": "missed, with an error in a change of 23%, against a bar of 15% and 40% for predicting no change", "least_change_taken_as_resolved": "27%"}, "mean bond length": {"bar": "missed, with an error in a change of 2.7% among films, against a bar of 2% and 22% for predicting no change", "least_change_taken_as_resolved": "4%"}, "mean coordination number": {"bar": "missed, with an error in a change of 13% (15% among films), against a bar of 10% and 69% for predicting no change", "least_change_taken_as_resolved": "17%"}}, "failed": {"refractive index": "an error in a change of 76%, against a bar of 3.5% and 18% for predicting no change"}}, "atoms_in_the_cell": {"C": 15, "H": 23, "N": 33, "Si": 44}, "density_g_per_cm3": 2.526, "youngs_modulus_gpa": 190.266, "mean_coordination": 3.663, "mean_bond_length_angstrom": 1.821, "formation_energy_ev_per_atom": -0.518, "pressure_gpa": -3.943, "static_dielectric_constant": 7.899, "refractive_index": 2.173, "bulk_modulus_gpa": 112.241, "shear_modulus_gpa": 78.139, "electronic_dielectric_constant": 4.484, "hse06_gap_between_levels_at_gamma_ev": 2.629, "failures": [], "structure_from_the_learned_potential": {"cubic_cell_side_angstrom": 10.772, "positions_angstrom": {"C": [[5.603, 1.96, 10.041], [1.692, 1.341, 0.135], [9.381, 7.182, 6.473], [3.398, 3.906, 0.752], [4.37, 3.071, 6.093], [7.224, 3.168, 7.733], [7.76, 0.487, 9.2], [6.087, 1.355, 4.297], [1.46, 8.637, 6.7], [5.227, 3.843, 3.147], [9.455, 6.516, 2.66], [9.769, 0.299, 1.921], [8.475, 8.613, 0.372], [10.593, 9.088, 4.197], [1.976, 10.746, 2.882]], "H": [[3.459, 10.003, 0.696], [10.697, 6.118, 0.262], [5.706, 7.501, 9.861], [2.0, 7.82, 7.204], [4.745, 9.974, 9.436], [10.049, 2.607, 0.304], [3.514, 5.118, 7.458], [0.981, 6.704, 4.697], [7.676, 8.655, 10.39], [0.94, 3.872, 10.079], [8.01, 2.29, 0.675], [7.329, 10.242, 9.207], [7.662, 1.081, 6.579], [9.101, 2.984, 5.825], [7.287, 9.12, 6.058], [5.634, 8.815, 7.606], [10.116, 6.506, 6.016], [1.212, 5.812, 6.579], [8.219, 3.661, 10.126], [2.261, 9.698, 9.68], [2.679, 6.547, 0.28], [4.104, 7.349, 7.005], [4.859, 1.158, 10.142]], "N": [[0.379, 8.438, 1.185], [7.217, 5.518, 3.754], [5.578, 7.476, 4.522], [6.794, 6.238, 1.17], [7.742, 8.678, 2.94], [1.421, 5.494, 2.269], [4.27, 6.317, 2.373], [8.954, 0.739, 4.528], [4.218, 1.348, 1.953], [2.865, 8.279, 4.139], [8.342, 7.332, 5.411], [3.574, 5.649, 4.992], [6.86, 9.731, 5.369], [6.061, 5.561, 6.406], [6.821, 0.216, 1.472], [10.07, 1.856, 7.875], [0.702, 1.067, 5.34], [9.724, 10.096, 6.946], [2.498, 3.156, 3.681], [0.261, 2.44, 2.779], [9.823, 4.7, 7.561], [3.29, 3.267, 9.022], [10.527, 10.293, 9.612], [5.764, 4.785, 9.796], [7.844, 5.978, 9.125], [1.787, 0.637, 7.851], [3.446, 0.088, 5.413], [1.455, 3.337, 6.793], [10.585, 4.56, 4.575], [4.962, 9.792, 3.199], [10.19, 7.697, 8.877], [5.348, 0.733, 7.328], [8.351, 3.192, 3.289]], "Si": [[8.226, 9.995, 1.636], [3.895, 3.995, 4.546], [4.736, 9.951, 7.947], [3.941, 2.988, 2.199], [7.415, 0.549, 5.246], [4.39, 6.014, 6.49], [2.976, 5.618, 1.39], [9.458, 0.307, 8.42], [6.477, 6.302, 10.207], [2.658, 10.149, 6.93], [7.322, 4.302, 9.156], [8.931, 4.887, 3.582], [10.42, 8.524, 7.305], [6.234, 8.952, 3.998], [8.058, 7.3, 1.657], [9.364, 1.749, 3.205], [0.332, 9.745, 2.469], [5.882, 5.493, 2.515], [3.982, 6.985, 3.93], [10.189, 10.6, 5.309], [2.162, 3.093, 10.35], [3.08, 3.503, 7.368], [5.583, 0.542, 2.67], [2.867, 0.425, 1.313], [7.129, 1.288, 0.092], [9.038, 3.152, 7.284], [10.171, 8.702, 10.35], [9.128, 7.923, 3.954], [1.399, 0.101, 9.482], [3.357, 9.914, 3.927], [9.225, 6.33, 8.157], [1.299, 8.103, 4.922], [0.958, 4.138, 3.311], [4.662, 3.547, 10.111], [1.486, 1.527, 3.845], [6.692, 3.113, 4.083], [4.749, 1.236, 5.763], [6.455, 1.574, 8.378], [0.047, 1.597, 1.045], [6.854, 6.446, 5.138], [0.193, 6.669, 1.608], [0.8, 1.735, 6.967], [6.243, 3.794, 6.281], [0.342, 4.656, 6.344]]}}, "structure_relaxed_by_dft": {"cubic_cell_side_angstrom": 10.772, "positions_angstrom": {"C": [[5.666, 1.991, 10.104], [1.696, 1.316, 0.183], [9.384, 7.126, 6.42], [3.369, 3.875, 0.883], [4.406, 3.091, 6.216], [7.221, 3.197, 7.777], [7.734, 0.451, 9.156], [6.049, 1.396, 4.311], [1.489, 8.627, 6.699], [5.238, 4.055, 3.23], [9.318, 6.621, 2.527], [9.813, 0.272, 1.911], [8.438, 8.686, 0.28], [10.619, 9.077, 4.162], [2.005, 0.01, 2.899]], "H": [[3.488, 10.027, 0.695], [10.551, 6.226, 0.145], [5.656, 7.556, 9.78], [2.076, 7.801, 7.146], [4.741, 10.031, 9.451], [10.098, 2.646, 0.392], [3.266, 5.044, 7.556], [0.969, 6.659, 4.782], [7.661, 8.785, 10.289], [0.974, 3.861, 10.144], [8.213, 2.205, 0.516], [7.249, 10.234, 9.114], [7.597, 0.884, 6.571], [9.053, 3.081, 5.81], [7.298, 8.99, 5.86], [5.691, 8.842, 7.654], [10.058, 6.382, 5.98], [1.277, 5.86, 7.062], [8.204, 3.691, 10.214], [2.232, 9.657, 9.762], [2.488, 6.401, 0.202], [4.583, 7.708, 5.75], [4.944, 1.17, 10.221]], "N": [[0.354, 8.478, 1.145], [7.582, 5.046, 4.06], [5.836, 7.101, 3.894], [6.627, 6.428, 1.199], [7.769, 8.768, 2.865], [1.188, 5.49, 2.216], [3.936, 6.371, 2.398], [8.918, 0.663, 4.534], [4.303, 1.388, 1.925], [2.823, 8.309, 4.124], [8.361, 7.393, 5.343], [3.549, 5.672, 5.153], [6.728, 9.597, 5.273], [6.083, 5.625, 6.329], [6.868, 0.261, 1.485], [10.022, 1.814, 7.811], [0.727, 1.057, 5.366], [9.74, 10.043, 6.915], [2.807, 2.891, 3.777], [0.269, 2.402, 2.857], [9.848, 4.693, 7.668], [3.372, 3.149, 9.159], [10.505, 10.296, 9.579], [5.757, 4.79, 9.894], [7.811, 5.993, 9.165], [1.788, 0.57, 7.89], [3.471, 0.056, 5.45], [1.508, 3.251, 7.093], [0.384, 4.495, 4.957], [4.954, 9.772, 3.156], [10.151, 7.699, 8.847], [5.325, 0.737, 7.357], [8.244, 2.961, 3.053]], "Si": [[8.257, 10.03, 1.599], [3.865, 4.036, 4.691], [4.752, 9.95, 7.962], [3.95, 3.008, 2.388], [7.332, 0.45, 5.198], [4.427, 6.431, 6.678], [2.754, 5.573, 1.415], [9.435, 0.279, 8.368], [6.392, 6.355, 10.197], [2.663, 10.125, 6.935], [7.301, 4.312, 9.229], [8.925, 4.691, 3.124], [10.451, 8.48, 7.28], [6.233, 8.834, 3.82], [7.991, 7.414, 1.575], [9.327, 1.646, 3.188], [0.391, 9.757, 2.457], [5.583, 5.822, 2.523], [3.882, 6.943, 4.068], [10.209, 10.595, 5.299], [2.197, 3.069, 10.418], [3.146, 3.569, 7.519], [5.605, 0.568, 2.69], [2.936, 0.458, 1.347], [7.188, 1.275, 0.077], [9.036, 3.184, 7.284], [10.157, 8.722, 10.317], [9.147, 7.928, 3.868], [1.39, 0.077, 9.519], [3.363, 9.924, 3.93], [9.196, 6.3, 8.163], [1.293, 8.076, 4.923], [0.345, 4.323, 3.33], [4.659, 3.542, 10.257], [1.557, 1.616, 3.886], [6.761, 3.296, 4.09], [4.737, 1.278, 5.78], [6.429, 1.6, 8.392], [0.091, 1.622, 1.129], [7.027, 6.267, 5.067], [0.081, 6.704, 1.52], [0.824, 1.706, 7.013], [6.189, 3.852, 6.324], [0.57, 4.648, 6.6]]}}, "run_times": ["melt and quenches on learned NEPs in LAMMPS, and an anneal on PET-MAD-S 1.6, 6 runs (114 to 117 atoms): 5,116 to 7,270 s each on 4 vCPUs (AMD EPYC).", "r²SCAN+rVV10 relaxation in VASP, 6 runs (114 to 117 atoms): 743 to 1,574 s each on 16 vCPUs (AMD EPYC).", "r²SCAN response to a field in VASP, 4 runs (114 to 117 atoms): 590 to 1,457 s each on 16 vCPUs (AMD EPYC, Intel Xeon).", "r²SCAN+rVV10 force constants in VASP, 4 runs (114 to 117 atoms): 581 to 961 s each on 16 vCPUs (AMD EPYC, Intel Xeon).", "r²SCAN+rVV10 elastic constants in VASP, 6 runs (114 to 117 atoms): 637 to 1,759 s each on 16 vCPUs (AMD EPYC, Intel Xeon).", "HSE06 levels in VASP, 4 runs (114 to 117 atoms): 97 to 132 s each on 16 vCPUs (AMD EPYC).", "r²SCAN optical spectrum in VASP, 4 runs (114 to 117 atoms): 334 to 435 s each on 16 vCPUs (AMD EPYC)."]}